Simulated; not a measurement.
{"formula": "CaMg8Pd4", "space_group": "I4/mmm", "property": "orbital make-up of the electronic states", "method": {"name": "r²SCAN, with Löwdin's projections of the states", "program": "our DFT code", "known_error": "In our tests on 61 crystals, our DFT code and VASP agreed within 0.05 eV on a centre and 1 point on a share nine times in ten, but another choice of orbitals often changes a share by 10 to 60% of itself, and typically moves a centre by 0.1 eV, or by 0.3 for an early metal's d and 0.7 for a metal's p."}, "notes": ["Our DFT code projects the states on free atoms' orbitals, made orthogonal by Löwdin's method, and our own script averages over energy, so counts and shares are approximate.", "A shell's centre is the mean energy of the middle 80% of its filled states, over all its element's atoms, and its marks are the means around their 10% and 90% points. Its count includes its share of the bonds, so a formally empty shell has one too.", "Energies are from the Fermi level, and states are counted down to −12 eV. A shell may have gaps between its marks, so its centre is a mean and needn't be a level. Weight in a distant band can pull a mark far out, and the centre too.", "Densities of states are of both spins, and are converged to about 5%, except beside narrow peaks and in dips. Those at the Fermi level are averaged over about 0.1 eV, so beside a steep edge they take in its tail.", "The empty d shell of Ca is projected on for the shares, and not for the counts.", "The d shell of Ca is wide enough to take in part of the neighbours' states, so its weight at the Fermi level can be too high."], "caution": "Some of these results are doubtful; see the notes after them.", "structure": {"cell": {"a": 9.388, "c": 5.662}, "sites": [["Ca", "2a", 0, 0, 0], ["Mg", "8i", 0.3349, 0, 0], ["Mg", "8j", 0.2767, 0.5, 0], ["Pd", "8f", 0.25, 0.25, 0.25]], "relaxed_in": "r²SCAN", "starting_structure": "a calculated one from the Alexandria database"}, "values": {"filled_shells": {"Pd 4d": {"electrons_per_atom": 9.6, "centre_eV": -3.17, "lower_mark_eV": -4.2, "upper_mark_eV": -2.0}}, "states_at_the_fermi_level_per_eV_per_atom": 0.39, "mean_states_per_eV_per_atom_in_ranges_from_the_fermi_level": {"−1.5 to 0 eV": 0.36, "−0.3 to 0 eV": 0.41, "0 to 0.3 eV": 0.39, "0 to 1.5 eV": 0.42}, "shares_at_the_fermi_level_percent": {"Ca 3d": 13, "Pd 4d": 10, "the rest": 77}, "states_at_the_fermi_level_per_eV_per_atom_of_its_element": {"Ca 3d": 0.67, "Pd 4d": 0.12}}, "ground_state": {"method": "r²SCAN", "program": "our DFT code", "energy_above_hull_meV_per_atom": 29, "magnetic_order": "none"}, "notes_on_the_results": {"notes": ["Within 1.5 eV of the Fermi level the density of states, per eV and atom and averaged over about 0.1 eV, is highest (0.47) at +1.20 eV. Within 1.5 eV of the Fermi level it is lowest (0.32) at the upper end of that range.", "The rest of the states lies in shells that aren't named, such as most elements' outer s, or in no orbital, as between the atoms. At the Fermi level it is so large that the named shells are a poor description. Most metals' empty p shells aren't projected on, so their neighbours' counts and shares take in part of that weight."]}, "run_times": {"this_property": ["Our DFT code, r²SCAN single point with density of states, 2 runs (13 atoms, 8×8×8 k-mesh, 14×14×14 k-mesh for the density of states): 68 to 84 s each on 16 vCPUs (Intel Xeon).", "Of these, the runs added for the analysis of the shells (methods run: r²SCAN) used 18 vCPU-minutes.", "Of these, the runs added for the analysis of the Fermi level (methods run: r²SCAN) used 22 vCPU-minutes.", "A calculation may also rest on runs that weren't added for it."]}}